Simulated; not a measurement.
{"formula": "SrCo2GeP", "space_group": "I4mm", "property": "relaxed structure and formation energy", "method": {"name": "r²SCAN", "program": "dft", "known_error": "On compounds other than oxides and halides in our tests, it missed measured formation enthalpies by 0.06 eV per atom and volumes by 1.6% on average. Its competing phases and elements may have used any of our builds. Put on one zero, their energies agreed within 0.13 meV per atom in nine of ten, but about one magnetic run in fifty ended in another state."}, "notes": ["A learned potential took the relaxation's first steps, and DFT finished it. No distortion of lower symmetry was looked for, except any that an order of spins or orbitals brings, so the crystal may be unstable against one.", "The hull is built from a list of measured and predicted phases of these elements, in the same method. Most of those were relaxed by a learned potential and then loosely by DFT, which in a few left the potential's cell as it was.", "In our tests the cohesive energies of 22 transition metals missed by 0.4 eV per atom on average, and a compound carries its elements' errors in proportion.", "The states at the Fermi level are averaged over about 0.1 eV.", "Our list of phases has no other structure of this formula, so none was compared.", "r²SCAN puts the magnetic metals Cr, Fe and Co too low in energy beside many of their compounds, so one that has been made can seem unstable, most of all where that element is among its competing phases. In our tests, the formation energies of CoSb, Co₂P, Zr₂Co, HfCo₂, FeGe, FeSi and Cr₃Si lay about 0.1 to 0.2 eV per atom above measured ones, but those of Pt's alloys with Cr or Fe (CrPt₃, FePt, FePt₃ and Fe₃Pt) lay about as far below."], "structure": {"cell": {"a": 3.774, "c": 12.031}, "sites": [["Sr", "2a", 0, 0, 0], ["Co", "4b", 0, 0.5, 0.234], ["Ge", "2a", 0, 0, 0.3461], ["P", "2a", 0, 0, 0.6446]], "relaxed_in": "r²SCAN", "before_relaxation": {"source": "a calculated one from the Open Quantum Materials Database", "space_group": "I4mm", "cell": {"a": 3.82, "c": 11.764}, "sites": [["Sr", "2a", 0, 0, 0], ["Co", "4b", 0, 0.5, 0.2342], ["Ge", "2a", 0, 0, 0.3498], ["P", "2a", 0, 0, 0.6423]]}}, "values": {"formation_energy_eV_per_atom": -0.593, "energy_above_hull_meV_per_atom": 10, "cohesive_energy_eV_per_atom": 4.3, "band_gap_eV": 0.0, "states_at_fermi_level_per_eV_per_atom": 0.45, "unenhanced_sommerfeld_coefficient_mJ_per_K2_per_mol_of_atoms": 1.05, "density_g_per_cm3": 5.99, "volume_Å3_per_atom": 17.13, "magnetic_order": "none", "dimensions_of_bonding": 3, "is_polar": true, "nearest_neighbours_Å": {"Co–P": 2.17, "Co–Ge": 2.32, "Sr–P": 3.19}, "neighbours": {"Sr": "4 P at 3.19 Å and 4 Ge at 3.25 Å", "Co": "2 P at 2.17 Å, 2 Ge at 2.32 Å and 4 Co at 2.67 Å", "Ge": "4 Co at 2.32 Å and 4 Sr at 3.25 Å", "P": "4 Co at 2.17 Å and 4 Sr at 3.19 Å [PCo₄Sr₄ square antiprism]"}, "shortest_distances_of_other_pairs_Å": {"Sr–Co": 3.39, "Sr–Sr": 3.77, "Ge–Ge": 3.77}, "lowest_mixture_of_other_formulas": [{"formula": "SrCo2Ge2", "space_group": "I4/mmm", "share_of_atoms": 0.5, "formation_energy_eV_per_atom": -0.362, "structure_is_from": "the Materials Project"}, {"formula": "SrCo2P2", "space_group": "I4/mmm", "share_of_atoms": 0.5, "formation_energy_eV_per_atom": -0.845, "structure_is_from": "the Materials Project"}], "energy_above_that_mixture_meV_per_atom": 10}, "notes_on_the_results": {"notes": ["Through its 4 P, Sr shares edges with 4 Sr, and corners with 4 Sr (Sr–P–Sr 114°). That count leaves out Co and Ge.", "The formation energy is relative to fcc Sr (ferromagnetic in r²SCAN, unlike the real metal; the moments lower that metal by about 8 meV per Sr atom), ferromagnetic fcc Co (lower in r²SCAN than its usual form), diamond Ge and black P (measured enthalpies usually start from red P or else from white P, which lies higher).", "The relaxed crystal is itself among the listed phases, one from OQMD.", "No lower state came from starting with parallel or opposed spins."]}, "run_times": {"relaxation_and_ground_state": ["The learned potential PET-OMat, first guess at the structure, which DFT may not use (5 atoms): 10 s on 4 vCPUs (AMD EPYC).", "r²SCAN single point, 12 runs: from 7 s (5 atoms, 400 k-points, light settings) to 24 s (10 atoms, 200 k-points, spin-polarised, light settings) on 4 vCPUs (AMD EPYC), summing to 3.0 min.", "r²SCAN relaxation (5 atoms, 512 k-points, 6 steps): 17 s on 4 vCPUs (AMD EPYC).", "r²SCAN single point with band energies (5 atoms, 512 k-points, bands at 210 k-points): 21 s on 4 vCPUs (AMD EPYC).", "Together these used 15 vCPU-minutes."]}}